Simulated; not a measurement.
{"formula": "Ca2MgNi4P3", "space_group": "P-4m2", "property": "plasma frequency and Fermi velocity", "method": {"name": "r²SCAN", "program": "The DFT code and BoltzTraP2 26.3.1", "known_error": "In our tests on 28 metals, its plasma frequencies missed the measured ones by 13% in the median and were mostly too high, most of all in the magnets Fe and FeSn, at 1.7 and 2.6 times the measured."}, "notes": ["BoltzTraP2 interpolated the bands from 845 irreducible k-points. The sums over the Fermi surface are at 300 K, without spin–orbit coupling. The plasma frequency is Drude's, unscreened. All electrons are taken to have one mean free path λ, which isn't calculated. Correlations that make electrons heavier are left out."], "structure": {"cell": {"a": 3.906, "c": 9.719}, "sites": [["Ca", "2g", 0, 0.5, 0.2619], ["Mg", "1a", 0, 0, 0], ["Ni", "1c", 0.5, 0.5, 0.5], ["Ni", "1d", 0, 0, 0.5], ["Ni", "2g", 0, 0.5, 0.8526], ["P", "1b", 0.5, 0.5, 0], ["P", "2g", 0, 0.5, 0.6259]], "relaxed_in": "r²SCAN", "starting_structure": "a calculated one from the Alexandria database"}, "values": {"plasma_frequency_eV": 3.91, "rms_fermi_velocity_1e5_m_per_s": 4.06, "resistivity_times_mean_free_path_1e-16_ohm_m2": 13.6, "lowest_plasma_frequency_eV": 3.86, "highest_plasma_frequency_eV": 3.94, "resistivity_times_mean_free_path_along_best_axis_1e-16_ohm_m2": 12.7, "resistivity_times_mean_free_path_along_worst_axis_1e-16_ohm_m2": 15.8}, "ground_state": {"method": "r²SCAN", "program": "dft", "energy_above_hull_meV_per_atom": 98, "magnetic_order": "none"}, "notes_on_the_results": {"notes": ["The plasma frequency is 3.94 eV in the ab plane and 3.86 along c, with a root mean square of 3.91. On their own k-mesh, these sums have 0.53 states per eV and atom at the Fermi level.", "The resistivity times λ is 12.7 × 10⁻¹⁶ Ω m² in the ab plane and 15.8 along c, with a harmonic mean of 13.6."]}, "run_times": {"this_property": ["r²SCAN single point with band energies (10 atoms, 294 k-points, bands at 60 k-points): 32 s on 4 vCPUs (Intel Xeon).", "r²SCAN single point with band energies, 6 runs (10 atoms, 294 k-points): from 12 s (bands at 147 k-points) to 43 s (bands at 320 k-points) on 16 vCPUs, summing to 2.0 min.", "BoltzTraP2, band interpolation and Boltzmann transport, 4 runs (10 atoms, 7 bands): from 4 s (60 irreducible k-points) to 9 s (845 irreducible k-points) on 4 vCPUs (AMD EPYC), summing to 21 s.", "Together these used 36 vCPU-minutes."]}}